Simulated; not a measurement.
{"formula": "La2Ni3Ga", "space_group": "P6_3/mmc", "property": "orbital make-up of the electronic states", "method": {"name": "r²SCAN, with Löwdin's projections of the states", "program": "our DFT code", "known_error": "In our tests on 61 crystals, our DFT code and VASP agreed within 0.05 eV on a centre and 1 point on a share nine times in ten, but another choice of orbitals often changes a share by 10 to 60% of itself, and typically moves a centre by 0.1 eV, or by 0.3 for an early metal's d and 0.7 for a metal's p."}, "notes": ["Our DFT code projects the states on free atoms' orbitals, made orthogonal by Löwdin's method, and our own script averages over energy, so counts and shares are approximate.", "A shell's centre is the mean energy of the middle 80% of its filled states, over all its element's atoms, and its marks are the means around their 10% and 90% points. Its count includes its share of the bonds, so a formally empty shell has one too.", "Energies are from the Fermi level, and states are counted down to −12 eV, or −17 for La 5d, Ga 4s and Ga 4p. A shell may have gaps between its marks, so its centre is a mean and needn't be a level. Weight in a distant band can pull a mark far out, and the centre too.", "Densities of states are of both spins, and are converged to about 5%, except beside narrow peaks and in dips. Those at the Fermi level are averaged over about 0.1 eV, so beside a steep edge they take in its tail.", "The rest of the states lies in shells that aren't named, such as most elements' outer s, or in no orbital, as between the atoms. Most metals' empty p shells aren't projected on, so their neighbours' counts and shares take in part of that weight.", "The d shell of La is wide enough to take in part of the neighbours' states, so its weight in the filled states and at the Fermi level can be too high.", "The f shell of La is empty in the free atom, so its count is mixed in from other states, and its weight in the filled states and at the Fermi level depends much on the projection."], "caution": "The crystal's structure or ground state is in some doubt; see the notes after the results.", "structure": {"cell": {"a": 4.133, "c": 16.426}, "sites": [["La", "4e", 0, 0, 0.1194], ["Ni", "2c", "1/3", "2/3", 0.25], ["Ni", "4f", "1/3", "2/3", 0.5012], ["Ga", "2d", "1/3", "2/3", 0.75]], "relaxed_in": "r²SCAN", "starting_structure": "a calculated one from the Alexandria database"}, "values": {"filled_shells": {"La 5d": {"electrons_per_atom": 2.2, "centre_eV": -2.26, "lower_mark_eV": -5.1, "upper_mark_eV": -0.4}, "La 4f": {"electrons_per_atom": 0.2, "centre_eV": -1.61, "lower_mark_eV": -3.2, "upper_mark_eV": -0.3}, "Ni 3d": {"electrons_per_atom": 8.9, "centre_eV": -1.85, "lower_mark_eV": -2.8, "upper_mark_eV": -0.9}, "Ga 4s": {"electrons_per_atom": 1.3, "centre_eV": -6.47, "lower_mark_eV": -7.4, "upper_mark_eV": -3.0}, "Ga 4p": {"electrons_per_atom": 2.3, "centre_eV": -2.07, "lower_mark_eV": -4.4, "upper_mark_eV": -0.3}}, "states_at_the_fermi_level_per_eV_per_atom": 0.8, "mean_states_per_eV_per_atom_in_ranges_from_the_fermi_level": {"−1.5 to 0 eV": 1.21, "−0.3 to 0 eV": 0.71, "0 to 0.3 eV": 0.79, "0 to 1.5 eV": 0.92}, "shares_at_the_fermi_level_percent": {"Ni 3d": 43, "La 5d": 27, "Ga 4p": 16, "La 4f": 3, "Ga 4s": 1, "the rest": 10}, "states_at_the_fermi_level_per_eV_per_atom_of_its_element": {"La 5d": 0.66, "La 4f": 0.074, "Ni 3d": 0.68, "Ga 4s": 0.03, "Ga 4p": 0.78}}, "ground_state": {"method": "r²SCAN", "program": "our DFT code", "energy_above_hull_meV_per_atom": 57, "magnetic_order": "ferromagnetic", "kind_of_order_is_decided_in_this_method": false}, "notes_on_the_results": {"notes": ["Within 1.5 eV of the Fermi level the density of states, per eV and atom and averaged over about 0.1 eV, is highest (2.65) at the lower end of that range. Within 1.5 eV of the Fermi level it is lowest (0.67) at −0.20 eV.", "The remaining notes are on the crystal's structure and ground state.", "The magnetic order is undecided, since the lowest states are too close to rank with confidence. DFT often gives a metal weak moments that the real one lacks, so this one's may not be real."]}, "run_times": {"this_property": ["Our DFT code, r²SCAN single point with density of states, 2 runs (12 atoms, 1,296-point k-mesh for the density of states, spin-polarised): 61 s (300 k-points) and 85 s (900 k-points) on 16 vCPUs (AMD EPYC)."]}}